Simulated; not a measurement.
{"formula": "Fe3Cr2Ti(PO4)6", "space_group": "P1", "property": "band gap", "method": {"name": "HSE06, without phonons or spin–orbit coupling", "program": "dft", "known_error": "In our tests on 44 magnetic insulators of 3d metals, HSE06 missed the measured gap, mostly an edge of absorption, by 0.7 eV on average, and was usually too wide."}, "notes": ["The least direct gap is taken within one spin.", "HSE06 can hold up moments and open a false gap in a compound that is really a metal, as many with one d electron or a mixed valence are.", "Coordinates of k are in the reciprocal axes of the conventional cell.", "The remaining notes are on the crystal's structure and ground state.", "r²SCAN+U can choose the wrong magnetic order, or give one to a crystal that really has none.", "With a U, an order of the d orbitals can distort a crystal far more than it really does."], "caution": "The crystal's structure or ground state is in some doubt; see the notes after the results.", "values": {"band_gap_eV": 1.52, "gap_type": "indirect", "valence_top_at": "Γ", "conduction_bottom_at": "zone-boundary point k = (0.5, 0.5, 0.5)", "least_direct_gap_eV": 1.61, "least_direct_gap_at": "zone-boundary point k = (0.5, 0, 0.5)", "sizes_of_the_largest_moments_within_atomic_spheres_μB": {"Fe": 4.03, "Cr": 3.23}}, "structure": {"cell": {"a": 8.323, "b": 8.405, "c": 8.508, "alpha": 60.75, "beta": 61.08, "gamma": 61.5}, "sites": [["Fe", "1a", 0, 0, 0], ["Fe", "1a", 0.2135, 0.2085, 0.2046], ["Fe", "1a", 0.5019, 0.5012, 0.5048], ["Cr", "1a", 0.3578, 0.3558, 0.3557], ["Cr", "1a", 0.8569, 0.8568, 0.8577], ["Ti", "1a", 0.7154, 0.7107, 0.7107], ["P", "1a", 0.1114, 0.8003, 0.3899], ["P", "1a", 0.3092, 0.603, 0.905], ["P", "1a", 0.4044, 0.1047, 0.8054], ["P", "1a", 0.6007, 0.9094, 0.3184], ["P", "1a", 0.8127, 0.4006, 0.1041], ["P", "1a", 0.9026, 0.3092, 0.6045], ["O", "1a", 0.0404, 0.8366, 0.2396], ["O", "1a", 0.1021, 0.3116, 0.4471], ["O", "1a", 0.1076, 0.7552, 0.9244], ["O", "1a", 0.1731, 0.9631, 0.35], ["O", "1a", 0.2522, 0.0266, 0.8507], ["O", "1a", 0.278, 0.6036, 0.4004], ["O", "1a", 0.3096, 0.4423, 0.1033], ["O", "1a", 0.3543, 0.53, 0.7524], ["O", "1a", 0.3664, 0.1712, 0.9605], ["O", "1a", 0.4105, 0.2671, 0.6064], ["O", "1a", 0.4355, 0.1057, 0.3163], ["O", "1a", 0.4693, 0.6798, 0.852], ["O", "1a", 0.5304, 0.7507, 0.3643], ["O", "1a", 0.6106, 0.9519, 0.7816], ["O", "1a", 0.6122, 0.4052, 0.2637], ["O", "1a", 0.6718, 0.8616, 0.4772], ["O", "1a", 0.7516, 0.3456, 0.5301], ["O", "1a", 0.7524, 0.935, 0.1217], ["O", "1a", 0.7899, 0.6037, 0.9466], ["O", "1a", 0.8389, 0.4707, 0.6793], ["O", "1a", 0.8667, 0.2477, 0.0277], ["O", "1a", 0.9211, 0.1106, 0.7611], ["O", "1a", 0.9585, 0.771, 0.5906], ["O", "1a", 0.9669, 0.3705, 0.1715]], "relaxed_in": "r²SCAN+U (U = 2.5 eV on Fe, 1 eV on Cr and 1.4 eV on Ti)", "starting_structure": "a calculated one from the Materials Project"}, "ground_state": {"method": "r²SCAN+U", "program": "dft", "energy_above_hull_meV_per_atom": 62, "band_gap_eV": 0.19, "magnetic_order": "ferrimagnetic", "kind_of_order_is_decided_in_this_method": false}, "notes_on_the_results": {"notes": ["Both edges belong to the majority spin.", "The remaining notes are on the crystal's structure and ground state.", "The crystal's relaxation began in space group R3 with 36 atoms in the primitive cell, and didn't keep that symmetry.", "The magnetic order is undecided, since the lowest states are too close to rank with confidence."]}, "run_times": {"this_property": ["HSE06 single point with band energies, 2 runs (36 atoms, 3×3×3 k-mesh, spin-polarised): 2.1 min (bands at 8 k-points) and 2.5 min (bands at 14 k-points) on 32 vCPUs (AMD EPYC)."]}}